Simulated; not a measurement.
{"material": "amorphous SiO₂/largely crystalline HfO₂ with an oxide layer of Eu, at 3.6×10¹⁴ cations/cm²", "family": "thinner and thicker dipole layers between amorphous silica and largely crystalline hafnia", "design": {"dopant": "Eu", "codopant": null, "share": 50, "cations": 4}, "added_cations_1e14_per_cm2": {"Eu": 3.63}, "method": "Learned potentials made this structure. NEP89 quenched the two films, and PET-MAD relaxed them, and then, with every mass set to 25 u, melted the middle of the stack at 5000 K, held it at 3200 K for 4.5 ps, cooled it to 1400 K in 9 ps and then to 100 K, and relaxed it. r²SCAN in VASP at 420 eV (PAW, Γ point, dipole correction) then relaxed it for up to 12 steps, towards 0.12 eV/Å. Atoms tagged 0 stayed where the potentials put them, and those tagged 2 moved as one body. A threshold shift is the vacuum step of a blank, which is the same stack with a layer of HfO₂, less this stack's. The learned potential is poor for open 4f shells, so it melted Y in place of Eu, and only the DFT relaxation tells the two apart. There Eu is trivalent, with its 4f electrons held in the core, so their levels are left out of the gap. Our DFT code has no PAW file of Eu, Gd or Yb with 4f in the core, so VASP calculated these cells. The undoped ones are our DFT code's. The blank's layer has as many cations as this one. What HSE06 adds to the blank is taken from a blank with eight. No cell was tested for whether bonds still join the silica to the hafnia.", "check_against_measurements": "At this dose the method failed its check. With La, Al and Y, mean shifts from the blank were 0.165 V off, where predicting no shift gives 0.166, though the three came out in the measured order. From the stack with no layer, which wasn't the check's zero, they were 0.05 V off. The measured values were interpolated or scaled from other doses, and the other elements and quantities are unchecked at this one. No measured shift was compared for Eu.", "limits": "There is no silicon channel, gate metal or fixed charge, and the layer was put at the interface by hand. The potentials have no explicit long-range electrostatics. PET-MAD's energies favour large dipoles more than r²SCAN's do, so it probably exaggerates differences between layers. The slab's free faces can set its gap. The melt's height is fixed by an assumed volume for each oxide, which the added thickness mostly repeats.", "note": "This is one small glass. Its step scatters from glass to glass by 0.6 to 1.2 V, depending on the layer, so only the mean of many is a prediction. A state's shares are of its weight inside VASP's PAW spheres, and another division would give other shares.", "zero_of_the_shifts": "The blank only adds HfO₂ to HfO₂, which should shift nothing, yet its vacuum step lies 0.21 ± 0.05 V from that of the stack with no layer, for an unknown cause. So the zero of these shifts is unsure by about that much, and those from the blank were mostly more negative than the measured ones.", "threshold_shift_of_all_cells_V": {"mean": -0.26, "standard_error": 0.078, "cells": 127, "mean_from_the_stack_with_no_layer": -0.049}, "r2SCAN": {"vacuum_step_hafnia_less_silica_eV": -1.674, "slab_gap_eV": 3.909, "highest_filled_state_shares": {"O": 0.93, "Si": 0.0, "Hf": 0.04, "Eu": 0.03}, "lowest_empty_state_shares": {"O": 0.15, "Si": 0.0, "Hf": 0.85, "Eu": 0.0}, "threshold_shift_V": 0.293, "largest_force_left_eV_per_angstrom": 0.29, "dopants": {"Eu": {"effective_coordination_number": 5.28, "oxygen_bond_angstrom": 2.31, "share_of_its_oxygens_on_Si": 0.29, "share_of_its_oxygens_on_Hf": 0.71}}, "Si_O_Si_bridges": 44, "oxygens_on_one_Si": 8, "O_O_bonds": 0}, "structure_from_the_learned_potentials": {"cell_angstrom": [10.5, 10.5, 28.0], "elements": "O O Si O O O O O O O Si O O O Si Si O O Si Si O O Si Si O O Si O Si Si O Si Si Si Si Si O Si Si O Si O Si O O O O O Si O O O O O O Si O O O O O O O Si O O Si O O O O O Hf O O Hf O O O O O Hf Hf Hf O Hf O O O O Hf O O O Hf O O Hf Hf O O O O O O O Hf O O O Hf Hf Hf O O O O O O O O Hf O O O Hf Hf Hf O Hf O Hf O O Hf O O O O Hf Hf Hf O O Eu O Eu Eu O O O Eu O O", "tags": "0101110100101101000010010111110001110000000001010000111101111101111110002112122122111122222122111122112112122111211221212211211212222112112212211111111111", "positions_angstrom": [[8.918, 8.432, 8.431], [1.297, 10.199, 10.437], [9.775, 1.052, 7.197], [7.945, 10.16, 10.124], [9.732, 8.249, 10.881], [6.048, 0.601, 11.599], [4.837, 8.443, 8.029], [9.507, 6.802, 13.165], [6.283, 1.078, 8.645], [0.777, 1.049, 6.61], [6.38, 6.465, 11.087], [5.702, 6.305, 5.6], [1.878, 9.98, 15.142], [5.094, 6.58, 10.057], [7.134, 6.383, 6.473], [2.67, 7.737, 12.584], [3.78, 4.45, 5.346], [2.109, 9.531, 5.485], [1.842, 8.138, 6.326], [5.511, 2.351, 7.999], [8.461, 1.944, 13.344], [2.535, 3.349, 7.299], [4.111, 5.93, 5.996], [8.115, 3.844, 10.519], [6.579, 3.515, 7.776], [3.122, 7.426, 14.075], [0.527, 1.057, 9.986], [5.144, 4.729, 14.125], [9.667, 2.434, 12.459], [8.451, 8.64, 9.963], [4.159, 5.885, 7.62], [8.142, 3.76, 7.498], [2.794, 3.078, 8.868], [2.16, 2.58, 12.886], [2.071, 5.209, 11.059], [10.39, 7.176, 11.883], [8.94, 2.442, 6.898], [2.239, 0.499, 6.183], [9.228, 8.556, 6.84], [8.087, 7.658, 6.071], [5.133, 6.892, 8.463], [8.111, 5.044, 6.473], [3.501, 2.99, 6.035], [4.367, 2.756, 9.068], [4.866, 2.257, 6.525], [10.198, 1.469, 11.279], [2.849, 6.98, 5.677], [7.051, 5.0, 10.904], [3.508, 9.333, 8.358], [3.264, 0.193, 7.464], [6.653, 6.576, 8.015], [2.259, 8.384, 7.895], [7.325, 7.646, 10.535], [0.569, 5.897, 11.113], [1.6, 5.08, 19.012], [2.773, 10.359, 11.134], [0.204, 7.961, 6.383], [2.456, 4.529, 9.638], [7.514, 2.36, 10.487], [6.07, 6.698, 12.673], [3.229, 9.202, 12.172], [2.677, 1.289, 11.966], [8.663, 4.085, 9.009], [6.857, 0.886, 10.242], [3.708, 9.972, 9.841], [2.296, 4.002, 12.114], [6.118, 6.028, 14.191], [1.72, 2.046, 9.471], [2.942, 6.508, 11.563], [9.102, 10.183, 6.588], [2.8, 1.732, 5.252], [9.939, 0.973, 8.817], [10.358, 7.916, 22.321], [5.134, 9.822, 14.451], [5.895, 4.433, 16.825], [6.858, 2.668, 22.324], [3.262, 4.956, 16.901], [1.611, 3.962, 22.695], [3.358, 1.193, 20.934], [5.042, 5.127, 19.088], [10.356, 9.168, 20.738], [3.358, 2.667, 22.321], [3.342, 3.62, 18.617], [3.659, 8.975, 15.23], [3.58, 2.294, 16.975], [4.917, 6.217, 17.169], [8.608, 1.523, 22.748], [3.358, 6.444, 20.936], [6.859, 6.443, 20.935], [8.607, 9.212, 22.696], [8.608, 5.331, 21.223], [5.1, 10.252, 19.146], [10.359, 6.446, 20.932], [1.607, 1.521, 22.746], [5.319, 1.074, 17.461], [8.588, 4.516, 18.943], [5.074, 2.502, 18.948], [10.443, 3.679, 18.478], [3.358, 7.917, 22.323], [5.108, 1.521, 22.747], [1.667, 2.541, 18.721], [1.053, 8.059, 12.662], [10.358, 1.194, 20.935], [7.589, 5.618, 14.713], [8.576, 7.764, 18.475], [5.109, 6.771, 22.748], [3.362, 8.921, 18.626], [6.857, 9.167, 20.739], [10.357, 3.918, 20.741], [5.723, 1.83, 15.448], [4.496, 3.357, 15.355], [8.622, 0.617, 16.958], [6.86, 7.916, 22.322], [10.045, 2.053, 17.285], [8.649, 10.323, 19.042], [5.104, 3.962, 22.696], [8.605, 3.963, 22.698], [3.264, 7.562, 16.922], [6.858, 1.194, 20.936], [8.633, 10.363, 15.1], [8.61, 6.771, 22.748], [5.108, 0.081, 21.223], [6.771, 10.061, 17.12], [0.562, 2.614, 13.357], [3.358, 3.917, 20.738], [10.238, 8.825, 18.704], [6.712, 3.763, 18.579], [1.607, 0.081, 21.22], [0.316, 7.128, 15.831], [5.108, 5.331, 21.223], [5.107, 9.211, 22.696], [8.607, 0.082, 21.222], [6.858, 3.916, 20.74], [3.701, 10.154, 17.072], [6.933, 8.886, 18.7], [1.606, 9.212, 22.694], [1.722, 10.224, 19.017], [7.252, 2.04, 17.693], [3.358, 9.166, 20.738], [10.358, 2.667, 22.324], [1.566, 6.245, 17.206], [1.607, 5.332, 21.223], [1.607, 6.771, 22.748], [5.276, 7.74, 18.48], [9.609, 5.452, 14.822], [5.52, 6.99, 15.42], [1.647, 0.932, 17.104], [10.476, 9.033, 14.804], [0.199, 4.743, 16.799], [10.349, 9.861, 17.006], [3.043, 2.629, 14.224], [6.713, 0.614, 13.718], [9.267, 3.846, 11.693], [1.424, 7.704, 18.607]]}, "structure_after_r2SCAN": {"cell_angstrom": [10.5, 10.5, 28.0], "elements": "O O Si O O O O O O O Si O O O Si Si O O Si Si O O Si Si O O Si O Si Si O Si Si Si Si Si O Si Si O Si O Si O O O O O Si O O O O O O Si O O O O O O O Si O O Si O O O O O Hf O O Hf O O O O O Hf Hf Hf O Hf O O O O Hf O O O Hf O O Hf Hf O O O O O O O Hf O O O Hf Hf Hf O O O O O O O O Hf O O O Hf Hf Hf O Hf O Hf O O Hf O O O O Hf Hf Hf O O Eu O Eu Eu O O O Eu O O", "tags": "0101110100101101000010010111110001110000000001010000111101111101111110002112122122111122222122111122112112122111211221212211211212222112112212211111111111", "positions_angstrom": [[8.918, 8.432, 8.431], [1.277, 10.132, 10.398], [9.775, 1.052, 7.197], [7.953, 10.151, 10.156], [9.696, 8.181, 10.844], [5.937, 0.555, 11.489], [4.837, 8.443, 8.029], [9.528, 6.702, 13.098], [6.283, 1.078, 8.645], [0.777, 1.049, 6.61], [6.37, 6.423, 11.042], [5.702, 6.305, 5.6], [1.966, 9.45, 14.94], [5.083, 6.557, 10.042], [7.134, 6.383, 6.473], [2.68, 7.597, 12.398], [3.78, 4.45, 5.346], [2.109, 9.531, 5.485], [1.842, 8.138, 6.326], [5.511, 2.351, 7.999], [8.456, 1.852, 13.357], [2.535, 3.349, 7.299], [4.111, 5.93, 5.996], [8.106, 3.811, 10.507], [6.579, 3.515, 7.776], [3.162, 7.049, 13.805], [0.549, 1.018, 9.962], [5.184, 4.397, 13.932], [9.624, 2.344, 12.435], [8.422, 8.625, 9.948], [4.159, 5.885, 7.62], [8.142, 3.76, 7.498], [2.794, 3.078, 8.868], [2.101, 2.534, 12.815], [1.998, 5.139, 10.946], [10.355, 7.057, 11.77], [8.94, 2.442, 6.898], [2.239, 0.499, 6.183], [9.228, 8.556, 6.84], [8.087, 7.658, 6.071], [5.133, 6.892, 8.463], [8.111, 5.044, 6.473], [3.501, 2.99, 6.035], [4.367, 2.756, 9.068], [4.866, 2.257, 6.525], [10.225, 1.425, 11.269], [2.849, 6.98, 5.677], [7.052, 4.972, 10.844], [3.508, 9.333, 8.358], [3.264, 0.193, 7.464], [6.653, 6.576, 8.015], [2.259, 8.384, 7.895], [7.279, 7.657, 10.541], [0.475, 5.761, 11.004], [1.676, 4.528, 18.723], [2.749, 10.291, 11.117], [0.204, 7.961, 6.383], [2.397, 4.509, 9.538], [7.524, 2.319, 10.499], [6.048, 6.553, 12.624], [3.217, 9.097, 12.106], [2.603, 1.217, 11.943], [8.663, 4.085, 9.009], [6.838, 0.863, 10.21], [3.702, 9.971, 9.831], [2.234, 3.941, 12.015], [6.154, 5.701, 14.033], [1.746, 2.01, 9.474], [2.879, 6.458, 11.277], [9.102, 10.183, 6.588], [2.8, 1.732, 5.252], [9.939, 0.973, 8.817], [10.41, 7.32, 22.012], [5.182, 9.405, 14.27], [5.998, 3.991, 16.566], [6.909, 2.073, 22.014], [3.362, 4.429, 16.62], [1.662, 3.366, 22.386], [3.41, 0.597, 20.625], [5.086, 4.578, 18.81], [10.408, 8.572, 20.428], [3.41, 2.071, 22.012], [3.38, 3.072, 18.339], [3.763, 8.487, 15.051], [3.642, 1.79, 16.718], [4.969, 5.731, 16.983], [8.66, 0.927, 22.439], [3.41, 5.848, 20.627], [6.911, 5.847, 20.626], [8.658, 8.616, 22.386], [8.66, 4.735, 20.914], [5.166, 9.726, 18.861], [10.41, 5.85, 20.623], [1.658, 0.925, 22.437], [5.361, 0.58, 17.168], [8.645, 3.984, 18.682], [5.141, 1.986, 18.651], [10.501, 3.152, 18.2], [3.41, 7.321, 22.014], [5.159, 0.925, 22.438], [1.709, 2.016, 18.456], [1.073, 7.906, 12.478], [10.409, 0.599, 20.626], [7.641, 5.258, 14.466], [8.591, 7.243, 18.162], [5.16, 6.175, 22.438], [3.398, 8.394, 18.358], [6.909, 8.571, 20.43], [10.409, 3.322, 20.432], [5.725, 1.447, 15.221], [4.558, 3.027, 15.186], [8.664, 0.125, 16.708], [6.911, 7.32, 22.013], [10.067, 1.545, 17.046], [8.676, 9.771, 18.767], [5.155, 3.366, 22.387], [8.656, 3.367, 22.388], [3.313, 7.028, 16.719], [6.91, 0.598, 20.627], [8.683, 9.992, 14.826], [8.662, 6.175, 22.439], [5.16, -0.515, 20.914], [6.822, 9.57, 16.828], [0.504, 2.641, 13.334], [3.409, 3.321, 20.428], [10.261, 8.269, 18.403], [6.776, 3.237, 18.294], [1.658, -0.514, 20.911], [0.421, 6.557, 15.557], [5.159, 4.736, 20.914], [5.159, 8.615, 22.387], [8.658, -0.514, 20.913], [6.909, 3.32, 20.43], [3.78, 9.637, 16.84], [6.974, 8.382, 18.395], [1.658, 8.616, 22.384], [1.76, 9.65, 18.732], [7.3, 1.538, 17.407], [3.41, 8.57, 20.429], [10.41, 2.071, 22.014], [1.622, 5.7, 16.922], [1.659, 4.736, 20.914], [1.658, 6.175, 22.439], [5.32, 7.226, 18.273], [9.692, 4.879, 14.444], [5.561, 6.622, 15.289], [1.682, 0.42, 16.784], [10.472, 8.516, 14.54], [0.264, 4.201, 16.53], [10.34, 9.337, 16.739], [2.961, 2.53, 14.151], [6.752, 0.27, 13.56], [9.222, 3.794, 11.73], [1.41, 7.138, 18.31]]}, "run_times": ["melt and quench of 2 cells with the learned potential PET-MAD, 64 runs (154 atoms): 1,886 to 5,614 s each on 4 vCPUs (AMD EPYC, Intel Xeon).", "r²SCAN relaxation in VASP, 127 runs (154 atoms): 874 to 3,984 s each on 16 vCPUs (AMD EPYC, Intel Xeon).", "HSE06 single point in VASP, 4 runs (154 atoms): 1,485 to 1,872 s each on 16 vCPUs (AMD EPYC, Intel Xeon)."]}